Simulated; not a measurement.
{"formula": "C26H24Cl6Ga2P2", "space_group": "P-1", "property": "orbital make-up of the electronic states", "method": {"name": "r²SCAN+rVV10, with Löwdin's projections of the states", "program": "our DFT code", "known_error": "In our tests on 61 crystals, our DFT code and VASP agreed within 0.05 eV on a centre and 1 point on a share nine times in ten, but another choice of orbitals often changes a share by 10 to 60% of itself, and typically moves a centre by 0.1 eV, or by 0.3 for an early metal's d and 0.7 for a metal's p."}, "notes": ["Our DFT code projects the states on free atoms' orbitals, made orthogonal by Löwdin's method, and our own script averages over energy, so counts and shares are approximate.", "A shell's centre is the mean energy of the middle 80% of its filled states, over all its element's atoms, and its marks are the means around their 10% and 90% points. Its count includes its share of the bonds, so a formally empty shell has one too.", "Energies are from the valence-band top, and states are counted down to −12 eV, or −17 for Ga 4s, Ga 4p, C 2p, P 3p and Cl 3p. A shell may have gaps between its marks, so its centre is a mean and needn't be a level. Weight in a distant band can pull a mark far out, and the centre too.", "The shares of the highest filled and the lowest empty state are means over any states that are degenerate with them. Those within 0.3 eV can differ, since a flatter band nearby can outweigh that state.", "The rest of the states lies in shells that aren't named, such as most elements' outer s, or in no orbital, as between the atoms.", "The remaining notes are on the crystal's structure and ground state.", "In a crystal of molecules, the gap in r²SCAN+rVV10 was typically 35 to 45% narrower than by G₀W₀ in our tests."], "structure": {"cell": {"a": 8.06, "b": 9.385, "c": 11.635, "alpha": 66.89, "beta": 77.57, "gamma": 65.87}, "sites": [["Ga", "2i", 0.1767, 0.2888, 0.2765], ["C", "2i", 0.0991, 0.1309, 0.8083], ["C", "2i", 0.1452, 0.0854, 0.9295], ["C", "2i", 0.2076, 0.0388, 0.7328], ["C", "2i", 0.2991, 0.9474, 0.9761], ["C", "2i", 0.3378, 0.4033, 0.8111], ["C", "2i", 0.351, 0.5544, 0.7913], ["C", "2i", 0.3642, 0.9017, 0.7786], ["C", "2i", 0.4012, 0.4971, 0.3656], ["C", "2i", 0.4163, 0.6472, 0.3454], ["C", "2i", 0.4097, 0.8558, 0.9011], ["C", "2i", 0.4536, 0.3029, 0.7431], ["C", "2i", 0.4768, 0.9225, 0.5174], ["C", "2i", 0.4816, 0.604, 0.7027], ["P", "2i", 0.4821, 0.21, 0.3199], ["H", "2i", -0.0212, 0.2382, 0.7722], ["H", "2i", 0.0608, 0.1572, 0.9883], ["H", "2i", 0.1686, 0.0754, 0.639], ["H", "2i", 0.236, 0.3651, 0.8797], ["H", "2i", 0.261, 0.6322, 0.8447], ["H", "2i", 0.2973, 0.4605, 0.4333], ["H", "2i", 0.3244, 0.7257, 0.3978], ["H", "2i", 0.3334, 0.9119, 0.0709], ["H", "2i", 0.3349, 0.9536, 0.502], ["H", "2i", 0.4437, 0.1842, 0.7604], ["H", "2i", 0.4381, 0.1547, 0.5389], ["H", "2i", 0.4694, 0.2507, 0.0625], ["Cl", "2i", 0.0034, 0.3479, 0.4355], ["Cl", "2i", 0.146, 0.5016, 0.1044], ["Cl", "2i", 0.1415, 0.085, 0.2521]], "relaxed_in": "r²SCAN+rVV10", "starting_structure": "a measured one from the Crystallography Open Database"}, "values": {"filled_shells": {"Ga 4s": {"electrons_per_atom": 0.9, "centre_eV": -7.59, "lower_mark_eV": -14.9, "upper_mark_eV": -4.4}, "Ga 4p": {"electrons_per_atom": 1.6, "centre_eV": null, "lower_mark_eV": null, "upper_mark_eV": -2.0}, "C 2p": {"electrons_per_atom": 3.2, "centre_eV": null, "lower_mark_eV": null, "upper_mark_eV": -0.5}, "P 3p": {"electrons_per_atom": 2.9, "centre_eV": null, "lower_mark_eV": null, "upper_mark_eV": -1.0}, "H 1s": {"electrons_per_atom": 0.7, "centre_eV": -5.03, "lower_mark_eV": -9.1, "upper_mark_eV": -2.3}, "Cl 3p": {"electrons_per_atom": 5.5, "centre_eV": -1.7, "lower_mark_eV": -3.6, "upper_mark_eV": -0.9}}, "shares_within_0.3_eV_of_the_valence_band_top_percent": {"C 2p": 82, "Cl 3p": 10, "P 3p": 4, "Ga 4p": 1, "Ga 4s": 1, "the rest": 2}, "shares_within_0.3_eV_of_the_conduction_band_bottom_percent": {"C 2p": 72, "P 3p": 7, "Ga 4s": 5, "Cl 3p": 3, "Ga 4p": 2, "H 1s": 1, "the rest": 11}, "shares_of_the_highest_filled_state_percent": {"C 2p": 74, "Cl 3p": 13, "P 3p": 6, "Ga 4p": 2, "Ga 4s": 1, "H 1s": 1, "the rest": 2}, "shares_of_the_lowest_empty_state_percent": {"C 2p": 75, "P 3p": 7, "Ga 4s": 2, "Cl 3p": 2, "H 1s": 1, "Ga 4p": 1, "the rest": 12}}, "ground_state": {"method": "r²SCAN+rVV10", "program": "our DFT code", "energy_above_hull_meV_per_atom": 112, "magnetic_order": "none"}, "notes_on_the_results": {"notes": ["Part of Ga 4p lies far down, among the s bands, which pull its lower mark down to −14.8 eV, and can pull its centre too, which comes out at −6.28 eV, so neither is given as a value.", "Part of C 2p lies far down, among the s bands, which pull its lower mark down to −10.8 eV, and can pull its centre too, which comes out at −4.47 eV, so neither is given as a value.", "Part of P 3p lies far down, among the s bands, which pull its lower mark down to −11.8 eV, and can pull its centre too, which comes out at −4.59 eV, so neither is given as a value."]}, "run_times": {"this_property": ["Our DFT code, r²SCAN+rVV10 single point with density of states (60 atoms, 36 k-points, 336-point k-mesh for the density of states): 4.4 min on 16 vCPUs (Intel Xeon)."]}}